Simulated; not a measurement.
{"formula": "WB3", "space_group": "P6_3/mmc", "property": "electric field gradients and quadrupole couplings", "method": {"name": "r²SCAN", "program": "dft", "known_error": "In our tests on 74 crystals, 83 quadrupole couplings of various elements lay typically 10% from the measured ones, and within 25% four times in five, though small ones can be far off."}, "notes": ["The gradients are for atoms at rest. Vzz is the tensor's principal value of largest size. A coupling is the size of eQVzz/h, for the isotope's tabulated quadrupole moment Q (Stone, IAEA, INDC(NDS)-0833, 2021). A site's number counts its element's sites in the structure's order.", "Spin–orbit coupling is left out, which can move the gradients at and beside W. In our tests it moved some heavy elements' by next to nothing, and Bi's in Bi₂Se₃ by over half.", "We haven't compared a gradient at W1 and W2 with measurement, so the known error doesn't cover it."], "caution": "Some of these results are doubtful; see the notes after them.", "structure": {"cell": {"a": 5.182, "c": 6.299}, "sites": [["W", "2b", 0, 0, 0.25], ["W", "2c", "1/3", "2/3", 0.25], ["B", "12i", 0.3347, 0, 0]], "relaxed_in": "r²SCAN", "starting_structure": "a calculated one from the Open Quantum Materials Database"}, "values": {"sites": {"W1": {"Vzz_1e21_V_per_m2": 12.5, "asymmetry": 0.0}, "W2": {"Vzz_1e21_V_per_m2": 1.21, "asymmetry": 0.0}, "B": {"Vzz_1e21_V_per_m2": 0.68, "asymmetry": 0.34, "Vzz_axis": "at 90° to its shortest bond (to B)", "isotope": "11B", "quadrupole_coupling_size_MHz": 0.663, "highest_NQR_line_MHz": 0.338}}}, "ground_state": {"method": "r²SCAN", "program": "dft", "energy_above_hull_meV_per_atom": 11, "magnetic_order": "none"}, "notes_on_the_results": {"notes": ["By Löwdin's projections, B's p orbital along the axis of Vzz holds 0.86 electrons, and the two across it 0.86 each on average. These counts move charge from anions to cations, so they compare only between sites with like neighbours, and to about 0.03 electron. So small an imbalance says little about the gradient.", "At W1 and W2, a coarser mesh of k-points may change the gradient by up to a quarter, or by 0.04 × 10²¹ V/m² where it is small.", "The remaining notes are on the crystal's structure and ground state.", "The crystal lies 11 meV per atom above another structure of this formula, one built by analogy with a form of MoB₃, in space group R-3m."]}, "run_times": {"this_property": ["r²SCAN single point with electric field gradients (16 atoms, 1,440 k-points): 3 s on 16 vCPUs (AMD EPYC).", "r²SCAN single point with electric field gradients (16 atoms, 800 k-points): 18 s on 4 vCPUs (AMD EPYC).", "r²SCAN single point (16 atoms, 800 k-points): 27 s on 4 vCPUs (AMD EPYC).", "Together these used 3.8 vCPU-minutes."]}}